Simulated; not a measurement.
{"formula": "Pb2(HF2)F3", "space_group": "Cmcm", "property": "band gap", "method": {"name": "HSE06, without phonons or spin–orbit coupling, but for the values that name the coupling", "program": "dft", "known_error": "In our tests on ten halides of Tl or Pb, HSE06 without spin–orbit coupling missed the measured gap by 0.3 eV on average, either way."}, "notes": ["HSE06's band edges were sought on its k-mesh, at points where the ground state's bands lie at or near their edges, and where its own levels pointed to a narrower gap. So a place that symmetry doesn't fix is usually taken from those bands, and is only rough.", "The change that spin–orbit coupling makes to the gap is from HSE06 made self-consistent with it.", "In our tests on five halides of Tl or Pb, HSE06's gap with the coupling was 0.4 to 1.0 eV narrower than the measured one.", "Coordinates of k are in the reciprocal axes of the conventional cell."], "values": {"band_gap_eV": 5.22, "gap_type": "indirect", "valence_top_at": "near k = (0.44, 0, 0)", "conduction_bottom_at": "Γ", "least_direct_gap_eV": 5.47, "least_direct_gap_at": "Γ", "band_gap_with_spin_orbit_eV": 4.97, "gap_type_with_spin_orbit": "direct, or nearly so", "least_direct_gap_with_spin_orbit_eV": 4.97}, "structure": {"cell": {"a": 4.581, "b": 15.199, "c": 9.929}, "sites": [["Pb", "8f", 0, 0.1462, 0.0282], ["H", "4c", 0, 0.9973, 0.25], ["F", "4c", 0, 0.1809, 0.25], ["F", "8f", 0, 0.0025, 0.6362], ["F", "8f", 0, 0.3041, 0.5262]], "relaxed_in": "r²SCAN+rVV10", "starting_structure": "a calculated one from the Alexandria database"}, "ground_state": {"method": "r²SCAN+rVV10", "program": "dft", "energy_above_hull_meV_per_atom": 134, "band_gap_eV": 4.4, "band_gap_with_spin_orbit_eV": 4.15, "magnetic_order": "none"}, "run_times": {"this_property": ["HSE06 single point with band energies, 2 runs (16 atoms): 7 s (12 k-points, bands at 1 k-point) and 20 s (20 k-points, bands at 4 k-points) on 16 vCPUs (Intel Xeon).", "HSE06+SOC single point with band energies (16 atoms, 12 k-points, bands at 1 k-point): 35 s on 16 vCPUs (Intel Xeon).", "Together these used 17 vCPU-minutes."]}}